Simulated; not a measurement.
{"formula": "Eu(SO4)Cl", "space_group": "P2_1/c", "property": "magnetic ground state among collinear orders", "method": {"name": "r²SCAN", "program": "dft", "known_error": "On compounds whose moments are Eu's in our tests, it told rightly whether a magnet has a net moment or is an antiferromagnet in 40 of 65, gave a net moment to 25 of the 51 antiferromagnets, and gave moments to all 6 that have no magnetic order. Its competing phases and elements may have used any of our builds. Put on one zero, their energies agreed within 0.13 meV per atom in nine of ten, but about one magnetic run in fifty ended in another state."}, "notes": ["The moments are spins alone, and a site's is that within a sphere whose radius is about 0.4 of its atom's shortest bond.", "The polarisation is averaged over about 0.1 eV.", "r²SCAN can make the volume of a compound of divalent Eu 5% too small. It also binds trivalent Eu too weakly, by about 0.6 eV for each Eu atom beyond its usual error, in our test against measurement.", "r²SCAN can choose the wrong magnetic order in a metal."], "caution": "Some of these results are doubtful; see the notes after them.", "structure": {"cell": {"a": 9.58, "b": 6.632, "c": 6.891, "beta": 105.27}, "sites": [["Eu", "4e", 0.2388, 0.096, 0.171], ["S", "4e", 0.3552, 0.559, 0.206], ["Cl", "4e", 0.0259, 0.1371, 0.8026], ["O", "4e", 0.2797, 0.7518, 0.1923], ["O", "4e", 0.2807, 0.071, 0.53], ["O", "4e", 0.3426, 0.0575, 0.8835], ["O", "4e", 0.4944, 0.0887, 0.2952]], "relaxed_in": "r²SCAN", "starting_structure": "a guess, made by putting other elements into another crystal's structure, and relaxing or resizing it with learned potentials"}, "values": {"magnetic_order": "ferromagnetic", "kind_of_order_is_decided_in_this_method": false, "net_moment_μB_per_formula_unit": 6.0, "magnetisation_T": 0.66, "site_moments_μB": {"Eu": 6.06, "Cl": -0.15}, "spin_polarisation_at_fermi_level_percent": 99, "whole_band_gap_of_the_insulating_spin_eV": 4.39, "list_of_orders": [{"order": "parallel spins", "energy_meV_per_magnetic_atom": 0}, {"order": "spins opposed in none of the Eu–Eu pairs at 4.01 Å, none at 4.74 Å, all at 5.86 Å and none at 5.98 Å", "energy_meV_per_magnetic_atom": 2.2}, {"order": "spins opposed in half of the Eu–Eu pairs at 4.01 Å, half at 4.74 Å, half at 5.86 Å and half at 5.98 Å", "energy_meV_per_magnetic_atom": 4.7}, {"order": "spins opposed in all of the Eu–Eu pairs at 4.01 Å, all at 4.74 Å, all at 5.86 Å and none at 5.98 Å", "energy_meV_per_magnetic_atom": 6.1}, {"order": "spins opposed in all of the Eu–Eu pairs at 4.01 Å, none at 4.74 Å, none at 5.86 Å and all at 5.98 Å", "energy_meV_per_magnetic_atom": 6.8}]}, "ground_state": {"method": "r²SCAN", "program": "dft", "energy_above_hull_meV_per_atom": 0}, "notes_on_the_results": {"notes": ["By their coarse meshes of k-points, the list's energies can be several meV off.", "Its Eu has a moment of about 6 μB, which marks it as trivalent, or nearly so. The real trivalent ion has no moment in its ground state, since its orbital moment, which is left out here, cancels its spin. r²SCAN also puts its one empty majority-spin 4f level at or just above the Fermi level, which closes any real gap or makes it far too narrow.", "The magnetic order is undecided, since the lowest states are too close to rank with confidence. One of them has opposed spins and no net moment, and the values are for another. The pairs that Cl bridges at over 140° are Eu–Cl–Eu at 5.98 Å (165°).", "This is the lowest state found from 14 collinear starts. The list's distances and energies, per Eu, are from rougher runs with fewer k-points, on the structure relaxed from parallel spins. With the full k-points, and relaxed only where that promised a gain, the best other state lies 2.3 meV per Eu higher. The list leaves out further states, from +6.1 up.", "The ground state's Fermi level lies about 0.3 eV below a gap of about 4.0 eV, with 4 holes between them for every 28 atoms. It is a half-metal, with its gap in the minority spin. r²SCAN puts europium's filled 4f states too high, which often closes a gap, and then makes its magnetic order and spin polarisation unreliable. In that functional the crystal's electrons nearly fill whole bands, so the real one may well be a semiconductor."]}}